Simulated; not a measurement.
{"formula": "Zn2Sn2As3P", "space_group": "C2", "property": "piezoelectric response", "method": {"name": "r²SCAN+rVV10, from the Berry phases and stresses of strained cells, the Born charges and the vibrations at Γ, at 0 K, with the response to a field in r²SCAN", "program": "dft", "known_error": "In our tests of r²SCAN on three crystals like wurtzite, d₃₃ was 2 to 20% from the measured one, and a soft crystal's coefficients, or those whose electrons' and atoms' parts largely cancel, can be much further off."}, "notes": ["The coefficients are the independent ones of one domain, in Voigt's notation, with x along a and y in the plane of a and b. e is for a held strain, and d for a free crystal.", "The values leave out spin–orbit coupling."], "caution": "Some of these results are doubtful; see the notes after them.", "values": {"largest_longitudinal_e_C_per_m2": 0.08, "largest_longitudinal_d_pC_per_N": 0.7, "largest_shear_d_pC_per_N": 1.0, "size_of_hydrostatic_d_pC_per_N": 0.5, "largest_longitudinal_g_mV_m_per_N": 5.0, "largest_thickness_coupling_k2_percent": 0.0, "largest_shear_thickness_coupling_k2_percent": 0.0, "largest_clamped_film_e31f_C_per_m2": 0.08, "largest_harvesting_figure_GPa": 0.0, "e_C_per_m2": {"e14": -0.02, "e16": 0.04, "e21": 0.07, "e22": 0.02, "e23": 0.01, "e25": -0.04, "e34": -0.02, "e36": -0.03}, "d_pC_per_N": {"d14": -0.4, "d16": 0.8, "d21": 0.5, "d22": -0.1, "d23": 0.1, "d25": -0.9, "d34": -0.5, "d36": -0.6}, "elastic_constants_GPa": {"C11": 117, "C12": 50.9, "C13": 35.6, "C22": 100, "C23": 51.6, "C33": 116, "C44": 49.5, "C55": 33.7, "C66": 49.6, "C15": -11.1, "C25": -0.2, "C35": 12.5, "C46": 0.0}}, "structure": {"cell": {"a": 12.963, "b": 5.793, "c": 5.776, "beta": 116.41}, "sites": [["Zn", "4c", 0.1207, 0, 0.8608], ["Sn", "4c", 0.1243, 0.4877, 0.3778], ["As", "2a", 0, 0.7659, 0], ["As", "4c", 0.25, 0.7416, 0.7769], ["P", "2b", 0, 0.2249, 0.5]], "relaxed_in": "r²SCAN+rVV10", "starting_structure": "a calculated one from the Open Quantum Materials Database"}, "ground_state": {"method": "r²SCAN+rVV10", "program": "dft", "energy_above_hull_meV_per_atom": 2, "magnetic_order": "none"}, "notes_on_the_results": {"notes": ["The longitudinal e is largest in size along (x, y, z) = (−0.73, 0.62, 0.29), at +0.08 C/m². Of that, +0.79 comes from the electrons with the atoms held, and −0.71 from the atoms' shifts.", "A plate's most nearly longitudinal thickness vibration has a coupling k² of under 0.1%, however the plate is cut. A shear thickness vibration's k² is under 0.1% in any cut.", "In a film that its substrate holds in the plane, the transverse coefficient e₃₁,f, which is the charge on its faces for a stretch in the plane, is up to 0.08 C/m² in size, with the film's normal along b. The harvesting figure e₃₁,f²/ε is under 0.1 GPa.", "In size, the largest longitudinal d is 0.7 pC/N, along (x, y, z) = (−0.75, 0.57, 0.33). The largest voltage coefficient g of a plate with electrodes on its faces, which is d over the free crystal's permittivity, both along its normal, is 5.0 mV m/N, along (x, y, z) = (−0.75, 0.57, 0.34). The largest shear coefficient of any cut is 1.0 pC/N in size, with the field along (x, y, z) = (−0.28, 0.75, 0.60), and the shear in a plane that contains the field. The hydrostatic coefficient, which is the polarisation that an equal pressure on all sides gives, is 0.5 pC/N in size. For a field along the polar axis, in whichever sense gives the larger result, the least of the three principal strain coefficients is −0.2 pC/N. That is no further from zero than its error of 0.8 pC/N, so its sign isn't settled.", "No total e here reaches 0.1 C/m², and two programs' values can differ by 0.02 C/m², so e and the figures that follow from it are rough.", "The remaining notes are on the crystal's structure and ground state.", "At its size, the gap in r²SCAN+rVV10 is typically 20 to 40% too narrow, by our tests, and can be under half the real one."]}, "run_times": {"this_property": ["r²SCAN+rVV10 finite-difference Γ-point phonons with their ground state (8 atoms, 200 k-points): 15 min on 16 vCPUs (Intel Xeon).", "r²SCAN DFPT permittivity and Born charges with their ground state (8 atoms, 200 k-points, 6,240-point k-mesh for the field's response in a reduced basis): 62 min on 32 vCPUs (Intel Xeon).", "r²SCAN+rVV10 single point with Berry-phase polarisation, 9 runs (8 atoms, 8×8×8 k-mesh): 39 s to 2.0 min each on 16 vCPUs, summing to 13 min.", "Together these used 40 vCPU-hours."]}}